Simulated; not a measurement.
{"formula": "CrGe", "space_group": "P2_13", "property": "surface energy and work function", "of": {"face": "(1 1 1)", "terminations": ["half a plane of Ge, with Cr at 0.36 Å beneath it as cut", "half a plane of Ge, with 3 Cr at 0.92 Å beneath it as cut"]}, "method": {"name": "r²SCAN on a slab", "program": "dft", "known_error": "In our r²SCAN tests on four faces of Fe and Ni, work functions were 0.25 to 1.0 eV too low, and Fe's mean surface energy matched measurement; other magnets' are untested."}, "notes": ["The slab was started in the crystal's magnetic order, and no other was tried at the face.", "The surface stress is rough: in our test on one face of a metal, it went from 0.8 to 1.9 N/m with the mesh and the thickness.", "The moments are sizes, for each element's outermost atoms, however deep those lie. Each is within a sphere whose radius is about 0.4 of its atom's shortest bond, so a change in that bond at the face changes the value by that alone.", "The cut leaves half of one plane on each side, and a face that ends in a whole plane can have very different values.", "The cut breaks 30.1 Cr–Ge (2.47 to 2.77 Å) and 14.5 Cr–Cr (2.96 to 3.04 Å) bonds per nm², for the two new faces together.", "The slab's two sides differ, so its energy and stress are their means, and any pair of numbers is in the order of the terminations.", "The slab is bare and stoichiometric. A learned potential (PET-OMat) chose its cut and starting positions, from which r²SCAN relaxed it, with its middle held. A reconstruction may have been missed, and no other thickness was tried.", "The remaining notes are on the crystal's structure and ground state.", "r²SCAN puts the magnetic metals Cr, Fe and Co too low in energy beside many of their compounds, so one that has been made can seem unstable, most of all where that element is among its competing phases.", "A non-collinear magnetic order, of which none was calculated, may be lower.", "r²SCAN can give a metal moments that are too large, or that the real one lacks, and can choose the wrong order.", "r²SCAN's large moments on Cr made several metals' volumes over 5% too large in our tests."], "caution": "The crystal's structure or ground state is in some doubt; see the notes after the results.", "structure": {"cell": {"a": 4.895}, "sites": [["Cr", "4a", 0.1128, 0.1128, 0.1128], ["Ge", "4a", 0.404, 0.404, 0.404]], "relaxed_in": "r²SCAN", "starting_structure": "a calculated one from the Materials Project", "slab": {"atoms": 64, "thickness_A": 11.3, "surface_cell": {"a": 6.93, "b": 11.98, "gamma": 89.8}}}, "values": {"mean_surface_energy_J_per_m2": 1.26, "work_function_eV": [4.34, 4.21], "mean_tensile_surface_stress_averaged_over_directions_N_per_m": 0.6, "outer_atoms_move_out_from_slab_middle_A": [{"Ge": 0.19}, {"Ge": 0.12}], "moment_within_spheres_of_topmost_atoms_μB": [{"Cr": 3.21}, {"Cr": {"least": 3.09, "greatest": 3.4}}], "their_moment_within_spheres_in_the_crystal_μB": [{"Cr": 2.66}, {"Cr": 2.66}]}, "ground_state": {"method": "r²SCAN", "program": "dft", "energy_above_hull_meV_per_atom": 69, "magnetic_order": "antiferromagnetic"}, "notes_on_the_results": {"notes": ["Another cut of this face gives 1.24 J/m², as the mean of its two sides.", "The remaining notes are on the crystal's structure and ground state.", "In its magnetic order, a distortion strains the crystal by up to 0.4% and shifts atoms by up to 0.07 Å, which is averaged out in the structure that is given."]}, "run_times": {"this_property": ["The learned potential PET-OMat, first guess at the structure, which DFT may not use (8 atoms): 10 s on 4 vCPUs (AMD EPYC).", "The learned potential PET-OMat, screening and relaxations of candidate slabs, 3 runs (at most 96 atoms): from 37 s (1 face) to 3.1 min (8 faces) on 16 vCPUs (AMD EPYC), summing to 5.1 min.", "r²SCAN relaxation in a fixed cell, 4 runs (spin-polarised, cell with vacuum): from 9.0 min (24 atoms, 64 k-points, 5 steps) to 4.4 h (64 atoms, 24 k-points, 9 steps) on 16 vCPUs, summing to 5.2 h.", "r²SCAN single point, 7 runs (spin-polarised): from 2.5 min (8 atoms, 1,672 k-points) to 12 min (32 atoms, 64 k-points, cell with vacuum) on 16 vCPUs, summing to 42 min.", "r²SCAN single point (64 atoms, 40 k-points, spin-polarised, cell with vacuum): 23 min on 32 vCPUs (AMD EPYC).", "Together these used 108 vCPU-hours.", "These runs were for 4 cuts of its faces together."]}}